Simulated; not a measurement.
{"formula": "CrPd9Bi2", "space_group": "P4/mmm", "property": "altermagnetism and spin splitting", "method": {"name": "r²SCAN", "program": "dft", "known_error": "Its classing of a given order agreed with a second analysis for all 137 antiferromagnets in our tests, so it is as sure as the calculated order and structure."}, "notes": ["In the calculated order, spins are opposed in all of the Cr–Cr pairs at 4.03 Å and in none at 5.70 Å. The real crystal's pattern can be another.", "The values leave out spin–orbit coupling.", "The remaining notes are on the crystal's structure and ground state.", "r²SCAN puts the magnetic metals Cr, Fe and Co too low in energy beside many of their compounds, so one that has been made can seem unstable, most of all where that element is among its competing phases.", "r²SCAN can give a metal moments that are too large, or that the real one lacks, and can choose the wrong order."], "structure": {"cell": {"a": 4.032, "c": 12.119}, "sites": [["Cr", "1a", 0, 0, 0], ["Pd", "1c", 0.5, 0.5, 0], ["Pd", "2e", 0, 0.5, 0.5], ["Pd", "2h", 0.5, 0.5, 0.3324], ["Pd", "4i", 0, 0.5, 0.1558], ["Bi", "2g", 0, 0, 0.3225]], "relaxed_in": "r²SCAN", "starting_structure": "a calculated one from the Alexandria database"}, "values": {"is_altermagnet": false, "largest_spin_moment_within_a_sphere_μB": 3.52}, "ground_state": {"method": "r²SCAN", "program": "dft", "energy_above_hull_meV_per_atom": 10, "magnetic_order": "antiferromagnetic"}, "notes_on_the_results": {"notes": ["It isn't an altermagnet, since a translation takes one spin's atoms to the other's, which makes the two spins' bands the same at every k-point. None of the orders that were searched is one."]}}